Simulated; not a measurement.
{"series": "Core levels of the products of the adsorption of HCl on bare Al₂O₃", "what_changes": "its form and face", "about": "These values are gathered from the members' own records, and the series may have further members that aren't given here. A pair of members is compared in the methods that have both. The methods disagree on it if two put it in opposite orders, each by more than any stated margin, and it's otherwise too close to tell if one is within that margin. Signs are counted likewise. A percentage is null where the mean size is within the margin. Agreement between methods doesn't show that they're right.", "quantities": [{"quantity": "Cl 2p3/2 binding energy from the clean face's vacuum level, in eV", "methods_and_checks": ["Plane-wave PAW DFT in VASP 6.6.1, as the difference of total energies with and without a core hole, corrected on a surface for the hole's periodic images. Each functional takes the same structure, which r²SCAN+rVV10 in our DFT code relaxed, mostly from a learned potential's proposal. Each element's binding energies are tied to one measured line, so the functionals' agreement on their size shows little, and it's their changes between members that test them. The runs have a frozen core, and on our test molecules r²SCAN's 2p shifts of Al, Si, P and S were on average 6 to 7% larger than all-electron PySCF's, by up to 0.6 eV, and some metals' were off by as large a share or more. A small shift whose initial- and final-state parts nearly cancel can be off by a larger one. A member with unlike atoms of an element gives the sort that its note names. Unless the quantity names an element, that atom can be of another element from one member to the next, as the one that binds comes first. Outside metals each face has its own zero, its vacuum level, so a change of binding energy between faces includes that of their potentials, and spectra wouldn't show it as it stands. Members can differ in their site and coverage, and their own records have the known errors."], "members": [{"member": "bare α-Al₂O₃(0001)", "note": "2p3/2 of Cl, bonded to Al of the surface; its sort is unchecked against measurements", "r²SCAN": 203.65, "HSE06": 203.62, "PBEsol": 203.7}, {"member": "bare α-Al₂O₃(1-102)", "note": "2p3/2 of Cl, bonded to Al of the surface; its sort is unchecked against measurements", "r²SCAN": 203.61, "HSE06": 203.56, "PBEsol": 203.68}, {"member": "bare amorphous Al₂O₃", "note": "2p3/2 of Cl, bonded to Al of the surface; its sort is unchecked against measurements", "r²SCAN": 204.39, "HSE06": 204.38, "PBEsol": 204.4}], "agreement": {"margin": 0.1, "all methods": {"on_each_member's_sign": {"agree": 3, "disagree": 0}, "on_each_pair's_order": {"agree": 2, "disagree": 0, "too_close_to_tell": 1}}, "HSE06 against r²SCAN": {"on_each_member's_sign": {"agree": 3, "disagree": 0}, "on_each_pair's_order": {"agree": 2, "disagree": 0, "too_close_to_tell": 1}, "mean_difference": -0.03, "mean_absolute_difference_as_percent_of_the_mean_size": 0.0, "mean_absolute_difference_in_changes_between_members_as_percent_of_their_mean_size": 5.1}, "PBEsol against r²SCAN": {"on_each_member's_sign": {"agree": 3, "disagree": 0}, "on_each_pair's_order": {"agree": 2, "disagree": 0, "too_close_to_tell": 1}, "mean_difference": 0.0433, "mean_absolute_difference_as_percent_of_the_mean_size": 0.0, "mean_absolute_difference_in_changes_between_members_as_percent_of_their_mean_size": 7.7}}}, {"quantity": "shift from free HCl's Cl bonded to H, in eV", "methods_and_checks": ["Plane-wave PAW DFT in VASP 6.6.1, as the difference of total energies with and without a core hole, corrected on a surface for the hole's periodic images. Each functional takes the same structure, which r²SCAN+rVV10 in our DFT code relaxed, mostly from a learned potential's proposal. Each element's binding energies are tied to one measured line, so the functionals' agreement on their size shows little, and it's their changes between members that test them. The runs have a frozen core, and on our test molecules r²SCAN's 2p shifts of Al, Si, P and S were on average 6 to 7% larger than all-electron PySCF's, by up to 0.6 eV, and some metals' were off by as large a share or more. A small shift whose initial- and final-state parts nearly cancel can be off by a larger one. A member with unlike atoms of an element gives the sort that its note names. Unless the quantity names an element, that atom can be of another element from one member to the next, as the one that binds comes first. Outside metals each face has its own zero, its vacuum level, so a change of binding energy between faces includes that of their potentials, and spectra wouldn't show it as it stands. Members can differ in their site and coverage, and their own records have the known errors."], "members": [{"member": "bare α-Al₂O₃(0001)", "note": "2p3/2 of Cl, bonded to Al of the surface; counted from free HCl's Cl bonded to H; its sort is unchecked against measurements", "r²SCAN": -3.74, "HSE06": -3.77, "PBEsol": -3.69}, {"member": "bare α-Al₂O₃(1-102)", "note": "2p3/2 of Cl, bonded to Al of the surface; counted from free HCl's Cl bonded to H; its sort is unchecked against measurements", "r²SCAN": -3.78, "HSE06": -3.83, "PBEsol": -3.71}, {"member": "bare amorphous Al₂O₃", "note": "2p3/2 of Cl, bonded to Al of the surface; counted from free HCl's Cl bonded to H; its sort is unchecked against measurements", "r²SCAN": -3.0, "HSE06": -3.01, "PBEsol": -2.99}], "agreement": {"margin": 0.1, "all methods": {"on_each_member's_sign": {"agree": 3, "disagree": 0}, "on_each_pair's_order": {"agree": 2, "disagree": 0, "too_close_to_tell": 1}}, "HSE06 against r²SCAN": {"on_each_member's_sign": {"agree": 3, "disagree": 0}, "on_each_pair's_order": {"agree": 2, "disagree": 0, "too_close_to_tell": 1}, "mean_difference": -0.03, "mean_absolute_difference_as_percent_of_the_mean_size": 0.9, "mean_absolute_difference_in_changes_between_members_as_percent_of_their_mean_size": 5.1}, "PBEsol against r²SCAN": {"on_each_member's_sign": {"agree": 3, "disagree": 0}, "on_each_pair's_order": {"agree": 2, "disagree": 0, "too_close_to_tell": 1}, "mean_difference": 0.0433, "mean_absolute_difference_as_percent_of_the_mean_size": 1.2, "mean_absolute_difference_in_changes_between_members_as_percent_of_their_mean_size": 7.7}}}, {"quantity": "shift from the substrate's own line, of a surface atom that the species has changed, in eV", "methods_and_checks": ["Plane-wave PAW DFT in VASP 6.6.1, as the difference of total energies with and without a core hole, corrected on a surface for the hole's periodic images. Each functional takes the same structure, which r²SCAN+rVV10 in our DFT code relaxed, mostly from a learned potential's proposal. Each element's binding energies are tied to one measured line, so the functionals' agreement on their size shows little, and it's their changes between members that test them. The runs have a frozen core, and on our test molecules r²SCAN's 2p shifts of Al, Si, P and S were on average 6 to 7% larger than all-electron PySCF's, by up to 0.6 eV, and some metals' were off by as large a share or more. A small shift whose initial- and final-state parts nearly cancel can be off by a larger one. A member with unlike atoms of an element gives the sort that its note names. Unless the quantity names an element, that atom can be of another element from one member to the next, as the one that binds comes first. Outside metals each face has its own zero, its vacuum level, so a change of binding energy between faces includes that of their potentials, and spectra wouldn't show it as it stands. Members can differ in their site and coverage, and their own records have the known errors."], "members": [{"member": "bare α-Al₂O₃(0001)", "note": "2p3/2 of surface Al bonded to 3 O, and to Cl of the species; its sort is unchecked against measurements", "r²SCAN": 0.01, "HSE06": 0.06, "PBEsol": 0.09}, {"member": "bare α-Al₂O₃(1-102)", "note": "2p3/2 of surface Al bonded to 5 O, and to Cl of the species; its sort is unchecked against measurements", "r²SCAN": 0.07, "HSE06": 0.11, "PBEsol": 0.08}, {"member": "bare amorphous Al₂O₃", "note": "2p3/2 of surface Al bonded to 3 O, and to Cl of the species; its sort is unchecked against measurements", "r²SCAN": -0.08, "HSE06": -0.07, "PBEsol": -0.03}], "agreement": {"margin": 0.1, "all methods": {"on_each_member's_sign": {"agree": 0, "disagree": 0, "too_close_to_tell": 3}, "on_each_pair's_order": {"agree": 1, "disagree": 0, "too_close_to_tell": 2}}, "HSE06 against r²SCAN": {"on_each_member's_sign": {"agree": 0, "disagree": 0, "too_close_to_tell": 3}, "on_each_pair's_order": {"agree": 1, "disagree": 0, "too_close_to_tell": 2}, "mean_difference": 0.0333, "mean_absolute_difference_as_percent_of_the_mean_size": null, "mean_absolute_difference_in_changes_between_members_as_percent_of_their_mean_size": 26.7}, "PBEsol against r²SCAN": {"on_each_member's_sign": {"agree": 0, "disagree": 0, "too_close_to_tell": 3}, "on_each_pair's_order": {"agree": 1, "disagree": 0, "too_close_to_tell": 2}, "mean_difference": 0.0467, "mean_absolute_difference_as_percent_of_the_mean_size": null, "mean_absolute_difference_in_changes_between_members_as_percent_of_their_mean_size": 46.7}}}]}